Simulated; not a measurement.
{"formula": "Ca2RhZrO6", "space_group": "P2_1/c", "property": "relaxed structure and formation energy", "method": {"name": "r²SCAN", "program": "dft", "known_error": "On oxides and halides in our tests, it missed measured formation enthalpies by 0.07 eV per atom and volumes by 1% on average. Its competing phases and elements may have used any of our builds. Put on one zero, their energies agreed within 0.13 meV per atom in nine of ten, but about one magnetic run in fifty ended in another state."}, "notes": ["A learned potential took the relaxation's first steps, and DFT finished it. No distortion of lower symmetry was looked for, except any that an order of spins or orbitals brings, so the crystal may be unstable against one.", "The hull is built from a list of measured and predicted phases of these elements, in the same method. Most of those were relaxed by a learned potential and then loosely by DFT, which in a few left the potential's cell as it was.", "In our tests the cohesive energies of 22 transition metals missed by 0.4 eV per atom on average, and a compound carries its elements' errors in proportion.", "A label such as O1 counts that element's sites, in the structure's order.", "The formation energy is relative to fcc Ca, fcc Rh, ω-Zr (lower in r²SCAN than its usual form) and O₂ molecules.", "Our list of phases has no other structure of this formula, so none was compared.", "The calculation leaves out spin–orbit coupling, which is strong on Rh, and can change or remove the moments, and with them the order and any gap.", "r²SCAN can choose the wrong magnetic order, or give one to a crystal that really has none."], "caution": "Some of these results are doubtful; see the notes after them.", "structure": {"cell": {"a": 5.493, "b": 5.648, "c": 9.513, "beta": 124.97}, "sites": [["Ca", "4e", 0.2333, 0.0525, 0.7493], ["Rh", "2a", 0, 0, 0], ["Zr", "2d", 0.5, 0, 0.5], ["O", "4e", 0.1444, 0.211, 0.4496], ["O", "4e", 0.2415, 0.7037, 0.4475], ["O", "4e", 0.3389, 0.0298, 0.2427]], "relaxed_in": "r²SCAN", "before_relaxation": {"source": "a calculated one from the Alexandria database", "space_group": "P2_1/c", "cell": {"a": 5.54, "b": 5.709, "c": 9.623, "beta": 124.58}, "sites": [["Ca", "4e", 0.2341, 0.0535, 0.7485], ["Rh", "2a", 0, 0, 0], ["Zr", "2d", 0.5, 0, 0.5], ["O", "4e", 0.1432, 0.2073, 0.4493], ["O", "4e", 0.2416, 0.6997, 0.4476], ["O", "4e", 0.3429, 0.0329, 0.2441]]}}, "values": {"formation_energy_eV_per_atom": -2.723, "energy_above_hull_meV_per_atom": 34, "cohesive_energy_eV_per_atom": 5.96, "band_gap_eV": 0.05, "gap_is_direct": false, "least_direct_gap_eV": 0.08, "density_g_per_cm3": 5.09, "volume_Å3_per_atom": 12.09, "magnetic_order": "ferromagnetic", "kind_of_order_is_decided_in_this_method": true, "net_moment_μB_per_formula_unit": 1.0, "dimensions_of_bonding": 3, "is_polar": false, "nearest_neighbours_Å": {"Rh–O": 1.97, "Zr–O": 2.06, "Ca–O": 2.35}, "neighbours": {"Ca": "8 O at 2.35 to 2.80 Å [1 more O at 3.22 Å]", "Rh": "6 O (2 at 1.97, 2 at 1.99 and 2 at 2.02 Å) [RhO₆ octahedron]", "Zr": "6 O (2 at 2.06, 2 at 2.08 and 2 at 2.10 Å) [ZrO₆ octahedron]", "O1": "1 Rh at 1.99 Å, 1 Zr at 2.10 Å (Rh–O–Zr 149°) and 3 Ca (1 at 2.37, 1 at 2.59 and 1 at 2.75 Å)", "O2": "1 Rh at 2.02 Å, 1 Zr at 2.06 Å (Rh–O–Zr 149°) and 3 Ca (1 at 2.36, 1 at 2.57 and 1 at 2.80 Å)", "O3": "1 Rh at 1.97 Å, 1 Zr at 2.08 Å (Rh–O–Zr 148°) and 2 Ca at 2.35 and 2.44 Å"}, "shortest_distances_of_other_pairs_Å": {"Ca–Rh": 3.19, "Ca–Zr": 3.2, "Ca–Ca": 3.82, "Rh–Zr": 3.9}, "lowest_mixture_of_other_formulas": [{"formula": "CaRhO3", "space_group": "Cmcm", "share_of_atoms": 0.5, "formation_energy_eV_per_atom": -1.919, "structure_is_from": "the Materials Project"}, {"formula": "CaZrO3", "space_group": "Pnma", "share_of_atoms": 0.5, "formation_energy_eV_per_atom": -3.595, "structure_is_from": "the Materials Project"}], "energy_above_that_mixture_meV_per_atom": 34}, "notes_on_the_results": {"notes": ["Through its 8 O, Ca shares faces with 1 Rh and 1 Zr, edges with 4 Ca, 2 Rh and 2 Zr, and corners with 6 Ca, 1 Rh and 1 Zr. Through its 6 O, Rh shares faces with 2 Ca, edges with 4 Ca, and corners with 2 Ca and 6 Zr. Through its 6 O, Zr shares faces with 2 Ca, edges with 4 Ca, and corners with 2 Ca and 6 Rh.", "The band gap is indirect, from the zone-boundary point k = (0.5, 0.5, 0) to a point near k = (0.5, 0.21, 0). Both edges of the gap belong to the minority spin. The least direct gap within one spin lies at the zone-boundary point k = (0.5, 0.5, 0). Here k is in the reciprocal axes of the conventional cell.", "Without a U, the gap in r²SCAN of a compound with moments on an open d shell can be several times too narrow."]}, "run_times": {"relaxation_and_ground_state": ["The learned potential PET-MAD, first guess at the structure, which DFT may not use (20 atoms): 13 s on 4 vCPUs (Intel Xeon).", "r²SCAN single point (20 atoms, 36 k-points, spin-polarised): 24 s on 4 vCPUs (AMD EPYC).", "r²SCAN single point, 21 runs: from 9 s (20 atoms, 120 k-points, light settings) to 6.8 min (80 atoms, 128 k-points, spin-polarised) on 16 vCPUs, summing to 23 min.", "r²SCAN relaxation (20 atoms, 160 k-points, spin-polarised, 10 steps): 68 s on 16 vCPUs (AMD EPYC).", "r²SCAN single point with band energies, 2 runs (20 atoms, 512 k-points, spin-polarised): 61 s (bands at 24 k-points) and 75 s (bands at 274 k-points) on 16 vCPUs (AMD EPYC).", "Together these used 7.1 vCPU-hours."]}}